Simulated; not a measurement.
{"formula": "La7Ir2Sn2", "space_group": "Imm2", "property": "electric field gradients and quadrupole couplings", "method": {"name": "r²SCAN", "program": "dft", "known_error": "These runs use the DFT code's usual PAW data, as the ground state did."}, "notes": ["The gradients are for atoms at rest. Vzz is the tensor's principal value of largest size. A coupling is the size of eQVzz/h, for the isotope's tabulated quadrupole moment Q (Stone, IAEA, INDC(NDS)-0833, 2021). A site's number counts its element's sites in the structure's order.", "Spin–orbit coupling is left out, which can move the gradients at and beside Ir and Sn. In our tests it moved some heavy elements' by next to nothing, and Bi's in Bi₂Se₃ by over half.", "The gradients are those of the magnetic state, whose order, uneven filling of the orbitals or slight distortion can give a site a gradient or an asymmetry that the structure's symmetry forbids. Where it makes a site's atoms differ, the largest is given. An NQR line leaves out the hyperfine field of that order, which would split it."], "caution": "Some of these results are doubtful; see the notes after them.", "values": {"sites": {"La1": {"Vzz_1e21_V_per_m2": -7.99, "asymmetry": 0.39, "isotope": "139La", "quadrupole_coupling_size_MHz": 39.8, "highest_NQR_line_MHz": 8.39}, "La2": {"Vzz_1e21_V_per_m2": 9.18, "asymmetry": 0.96, "isotope": "139La", "quadrupole_coupling_size_MHz": 45.7, "highest_NQR_line_MHz": 8.82}, "La3": {"Vzz_1e21_V_per_m2": 12.3, "asymmetry": 0.55, "isotope": "139La", "quadrupole_coupling_size_MHz": 61.4, "highest_NQR_line_MHz": 12.8}, "La4": {"Vzz_1e21_V_per_m2": 5.84, "asymmetry": 0.17, "isotope": "139La", "quadrupole_coupling_size_MHz": 29.1, "highest_NQR_line_MHz": 6.21}, "Ir1": {"Vzz_1e21_V_per_m2": -14.0, "asymmetry": 0.19, "Vzz_axis": "along c (towards a neighbouring La)", "isotope": "191Ir", "quadrupole_coupling_size_MHz": 275, "highest_NQR_line_MHz": 139}, "Ir2": {"Vzz_1e21_V_per_m2": 47.4, "asymmetry": 0.28, "Vzz_axis": "along b", "isotope": "191Ir", "quadrupole_coupling_size_MHz": 935, "highest_NQR_line_MHz": 474}, "Sn": {"Vzz_1e21_V_per_m2": -6.71, "asymmetry": 0.72}}}, "structure": {"cell": {"a": 4.521, "b": 15.117, "c": 10.04}, "sites": [["La", "2a", 0, 0, 0], ["La", "4d", 0, 0.1013, 0.4101], ["La", "4d", 0, 0.33, 0.6504], ["La", "4d", 0, 0.3775, 0.2222], ["Ir", "2a", 0, 0, 0.6719], ["Ir", "2b", 0, 0.5, 0.7253], ["Sn", "4d", 0, 0.2286, 0.9377]], "relaxed_in": "r²SCAN", "starting_structure": "a calculated one from the Alexandria database"}, "ground_state": {"method": "r²SCAN", "program": "dft", "energy_above_hull_meV_per_atom": 96, "magnetic_order": "ferromagnetic"}, "notes_on_the_results": {"notes": ["By Löwdin's projections in the DFT code, Ir1's d orbitals hold 8.10 electrons, and dxy + dx²−y² − (dxz + dyz)/2 − dz² is +0.03, with z along the axis of Vzz; Ir2's d orbitals hold 8.04 electrons, and dxy + dx²−y² − (dxz + dyz)/2 − dz² is +0.09, with z along the axis of Vzz. These counts move charge from anions to cations, so they compare only between sites with like neighbours, and to about 0.03 electron. A positive imbalance makes Vzz more positive, but uneven p orbitals, which aren't counted, often outweigh it.", "The gradient at Ir1 and Ir2 is less sure than the known error says.", "At La1, La2, La3, La4 and Sn, a coarser mesh of k-points may change the gradient by up to a quarter, or by 0.04 × 10²¹ V/m² where it is small.", "Where the asymmetry is near 1, Vzz's sign and axis say little.", "The remaining notes are on the crystal's structure and ground state.", "DFT often gives a metal weak moments that the real one lacks, so this one's may not be real."]}, "run_times": {"this_property": ["r²SCAN single point with electric field gradients (11 atoms, 675 k-points, spin-polarised): 11 min on 16 vCPUs (Intel Xeon).", "r²SCAN single point with electric field gradients on a coarser k-mesh as a check (11 atoms, 288 k-points, spin-polarised): 5.9 min on 4 vCPUs (Intel Xeon).", "r²SCAN single point (11 atoms, 288 k-points, spin-polarised): 16 min on 16 vCPUs (Intel Xeon).", "Together these used 7.6 vCPU-hours."]}}